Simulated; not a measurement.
{"formula": "BaPtSnSi2", "space_group": "I4mm", "property": "band gap", "method": {"name": "HSE06, without phonons or spin–orbit coupling", "program": "dft", "known_error": "In our tests HSE06 closed several narrow gaps, of up to 0.3 eV, and an optical one of 0.75 eV. A zero can also be false where the real crystal has a lower symmetry."}, "structure": {"cell": {"a": 4.598, "c": 10.534}, "sites": [["Ba", "2a", 0, 0, 0], ["Pt", "2a", 0, 0, 0.3395], ["Sn", "2a", 0, 0, 0.6042], ["Si", "4b", 0, 0.5, 0.2541]], "relaxed_in": "r²SCAN", "starting_structure": "a calculated one from the Open Quantum Materials Database"}, "values": {"band_gap_eV": 0.0, "band_gap_with_spin_orbit_eV": null}, "ground_state": {"method": "r²SCAN", "program": "dft", "energy_above_hull_meV_per_atom": 95, "band_gap_eV": 0.0, "band_gap_with_spin_orbit_eV": 0.0, "magnetic_order": "none"}, "notes_on_the_results": {"notes": ["HSE06 with spin–orbit coupling wasn't run, since so plain a metal would have no gap with it either."]}, "run_times": {"this_property": ["HSE06 single point with band energies (5 atoms, 147 k-points, bands at 6 k-points): 13 s on 16 vCPUs (AMD EPYC)."]}}